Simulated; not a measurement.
{"formula": "V3GeC", "space_group": "Cmcm", "property": "plasma frequency and Fermi velocity", "method": {"name": "r²SCAN", "program": "The DFT code and BoltzTraP2 26.3.1", "known_error": "In our tests on 28 metals, its plasma frequencies missed the measured ones by 13% in the median and were mostly too high, most of all in the magnets Fe and FeSn, at 1.7 and 2.6 times the measured."}, "notes": ["BoltzTraP2 interpolated the bands from 306 irreducible k-points. The sums over the Fermi surface are at 300 K, without spin–orbit coupling. The plasma frequency is Drude's, unscreened. All electrons are taken to have one mean free path λ, which isn't calculated. Correlations that make electrons heavier are left out."], "structure": {"cell": {"a": 3.058, "b": 9.949, "c": 7.819}, "sites": [["V", "4c", 0, 0.0412, 0.25], ["V", "8f", 0, 0.3702, 0.0484], ["Ge", "4c", 0, 0.7438, 0.25], ["C", "4a", 0, 0, 0]], "relaxed_in": "r²SCAN", "starting_structure": "a calculated one from the Materials Project"}, "values": {"plasma_frequency_eV": 3.07, "rms_fermi_velocity_1e5_m_per_s": 2.82, "resistivity_times_mean_free_path_1e-16_ohm_m2": 16.0, "lowest_plasma_frequency_eV": 2.24, "highest_plasma_frequency_eV": 4.1, "resistivity_times_mean_free_path_along_best_axis_1e-16_ohm_m2": 9.92, "resistivity_times_mean_free_path_along_worst_axis_1e-16_ohm_m2": 24.6}, "ground_state": {"method": "r²SCAN", "program": "dft", "energy_above_hull_meV_per_atom": 0, "magnetic_order": "none"}, "notes_on_the_results": {"notes": ["The plasma frequency is 4.10 eV along c, 2.53 along b and 2.24 along a, with a root mean square of 3.07.", "The resistivity times λ is 9.92 × 10⁻¹⁶ Ω m² along c, 21.9 along b and 24.6 along a, with a harmonic mean of 16.0."]}, "run_times": {"this_property": ["r²SCAN single point with band energies, 3 runs (10 atoms, 432 k-points): from 8 s (bands at 306 k-points) to 15 s (bands at 120 k-points) on 16 vCPUs, summing to 31 s.", "BoltzTraP2, band interpolation and Boltzmann transport, 2 runs (10 atoms, 10 bands): 3 s (120 irreducible k-points) and 3 s (306 irreducible k-points) on 4 vCPUs (AMD EPYC).", "Together these used 8.7 vCPU-minutes."]}}